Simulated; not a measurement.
{"material": "amorphous Ge₀.₈Ti₀.₂O₂ on Si", "family": "amorphous insulators on silicon, germanium and other cubic channels", "design": {"channel": "Si", "host": "Ge", "guest": "Ti", "share": 0.2, "nitrogen": 0}, "what": "one cell of amorphous Ge₀.₈Ti₀.₂O₂", "formula": "Ti7Ge28O70", "method": "Quenched from the melt with the learned potential PET-MAD, which also gave the vibrations, and relaxed with its cell in r²SCAN (our DFT code). The gap with vibrations is from one snapshot, so its difference from the gap at rest is noisy. A gap is at Γ. It passes over one filled level for every 20 anions, and up to as many empty ones that are spread over fewer than ten atoms. The optical permittivity is from r²SCAN in VASP.", "check_against_measurements": {"summary": "This method failed its check, against internal photoemission from one group on 12 channels and photoemission from seven groups on silicon. Between channels, a change in the insulator's conduction edge over the channel's valence edge was 0.68 eV off (root mean square), where 0.5 was allowed and predicting no change gives 0.70. A change of insulator was 0.69 eV off for electrons, against 0.64, and 0.87 for holes, against 0.92. Without silica, both were about twice as far off as predicting no change. Against internal photoemission, the conduction edges of insulators other than silica lay 0.5 eV too low on silicon, on average, and 0.5 eV too high on germanium. Barriers for holes were 0.7 eV too high on average, and Al₂O₃'s and HfO₂'s on silicon 0.9 to 2.3 eV too high. Nine of the alloy channels weren't compared, SiGe among them. The channel's gap, which the barrier for electrons subtracts, is unchecked, as are the density, the permittivity and the bonds.", "properties": {}}, "caveats": ["By our own rule, a cell is partly crystallised if its cations' strongest Bragg peak is over half a perfect crystal's. Glassy ones have 0.15 to 0.4 of it, and some lie between.", "The hybrid's gaps of these glasses can miss those of real films by about 2 eV either way. Silica's is 9.9 eV against a measured 8.9 (Afanas'ev and Stesmans, 2000)."], "quench_ps": 15.0, "partly_crystallised": false, "density_g_cm3": 3.367, "optical_permittivity_zz": 2.675, "gap_ev": {"r2scan": 3.95, "hse06": 5.57, "dielectric_dependent_pbe0": 7.679, "dielectric_dependent_pbe0_with_vibrations": 7.294}, "cations": {"Ge": {"anions_around": 4.143, "median_bond_angstrom": 1.754}, "Ti": {"anions_around": 5.0, "median_bond_angstrom": 1.851}}, "largest_force_left_ev_angstrom": 0.03, "structure_from_learned_potential": {"lattice_angstrom": [[11.959, 0.0, 0.0], [0.0, 11.959, 0.0], [0.0, 0.0, 11.959]], "sites_fractional": [["O", 0.4007, 0.9874, 0.7354], ["O", 0.6977, 0.4643, 0.8803], ["O", 0.1874, 0.4431, 0.0676], ["O", 0.1388, 0.6124, 0.8496], ["O", 0.6821, 0.6345, 0.7376], ["O", 0.1869, 0.9541, 0.1319], ["O", 0.5307, 0.7757, 0.1533], ["Ti", 0.5428, 0.7695, 0.4946], ["Ge", 0.0652, 0.9337, 0.2103], ["O", 0.8782, 0.3299, 0.8775], ["Ge", 0.4771, 0.156, 0.4444], ["O", 0.1181, 0.3727, 0.8391], ["O", 0.8133, 0.1245, 0.7933], ["Ti", 0.9353, 0.0784, 0.7031], ["Ti", 0.0593, 0.4364, 0.1685], ["O", 0.6069, 0.4048, 0.4227], ["Ge", 0.6269, 0.3233, 0.3033], ["O", 0.5703, 0.0007, 0.8944], ["O", 0.5561, 0.1978, 0.3274], ["O", 0.9553, 0.3461, 0.6609], ["Ge", 0.2521, 0.9066, 0.0092], ["Ge", 0.0908, 0.7406, 0.9057], ["Ge", 0.8341, 0.8752, 0.113], ["O", 0.9542, 0.767, 0.8675], ["O", 0.1902, 0.014, 0.5142], ["O", 0.2711, 0.847, 0.349], ["Ge", 0.0037, 0.8191, 0.6351], ["O", 0.75, 0.8693, 0.2318], ["O", 0.5782, 0.8522, 0.6255], ["O", 0.4359, 0.2725, 0.5229], ["Ge", 0.1756, 0.6301, 0.6377], ["O", 0.9631, 0.0894, 0.5498], ["O", 0.123, 0.7568, 0.6967], ["O", 0.9487, 0.965, 0.1252], ["Ti", 0.8312, 0.7254, 0.7893], ["O", 0.6918, 0.6319, 0.2477], ["Ge", 0.4878, 0.9644, 0.6222], ["O", 0.3537, 0.4597, 0.4307], ["O", 0.2632, 0.6155, 0.287], ["Ge", 0.2921, 0.7069, 0.3975], ["O", 0.8919, 0.7265, 0.6461], ["O", 0.9952, 0.4936, 0.9968], ["O", 0.0582, 0.0249, 0.3246], ["Ti", 0.8439, 0.5014, 0.9206], ["Ge", 0.284, 0.4698, 0.3023], ["Ge", 0.1331, 0.4872, 0.9304], ["Ge", 0.476, 0.4107, 0.4943], ["O", 0.7492, 0.8529, 0.7948], ["O", 0.4263, 0.6833, 0.4482], ["O", 0.9992, 0.5664, 0.217], ["Ti", 0.4649, 0.7058, 0.0353], ["O", 0.9066, 0.545, 0.7852], ["Ge", 0.6412, 0.7733, 0.2476], ["Ge", 0.3811, 0.5142, 0.7948], ["O", 0.6549, 0.6677, 0.5049], ["O", 0.7896, 0.4568, 0.0923], ["O", 0.5889, 0.4153, 0.1957], ["O", 0.3512, 0.8008, 0.0145], ["O", 0.1968, 0.6826, 0.5036], ["O", 0.7639, 0.2866, 0.2664], ["O", 0.4622, 0.3622, 0.0049], ["O", 0.5832, 0.7607, 0.9232], ["Ge", 0.4956, 0.3029, 0.8752], ["Ge", 0.4324, 0.0434, 0.8669], ["O", 0.0668, 0.5363, 0.6084], ["O", 0.011, 0.8637, 0.4966], ["O", 0.4154, 0.1853, 0.8524], ["O", 0.1613, 0.8685, 0.9005], ["O", 0.3306, 0.0215, 0.9675], ["O", 0.3024, 0.5713, 0.6851], ["Ge", 0.9348, 0.4919, 0.6493], ["Ti", 0.672, 0.5595, 0.6022], ["O", 0.0496, 0.7955, 0.2572], ["O", 0.0364, 0.1632, 0.7771], ["O", 0.4506, 0.3895, 0.7656], ["O", 0.965, 0.3166, 0.1552], ["O", 0.1092, 0.7052, 0.0495], ["O", 0.8805, 0.7364, 0.1], ["Ge", 0.302, 0.9605, 0.4367], ["O", 0.5965, 0.5873, 0.0357], ["O", 0.3711, 0.0767, 0.3805], ["Ge", 0.0095, 0.6972, 0.1564], ["O", 0.9775, 0.9381, 0.7185], ["Ge", 0.0019, 0.3032, 0.7918], ["O", 0.8116, 0.5009, 0.574], ["O", 0.3832, 0.5883, 0.0821], ["O", 0.3596, 0.399, 0.1995], ["O", 0.3979, 0.8943, 0.5262], ["O", 0.7491, 0.9295, 0.0099], ["Ge", 0.0504, 0.0026, 0.4692], ["Ge", 0.659, 0.8851, 0.9043], ["Ge", 0.7668, 0.2254, 0.8888], ["Ge", 0.3519, 0.448, 0.0583], ["O", 0.7714, 0.2157, 0.0369], ["Ge", 0.6671, 0.5282, 0.1471], ["O", 0.2938, 0.4762, 0.9091], ["O", 0.5876, 0.8338, 0.3688], ["O", 0.78, 0.6463, 0.926], ["O", 0.5302, 0.4955, 0.5994], ["O", 0.5456, 0.0773, 0.5484], ["Ge", 0.8217, 0.313, 0.1349], ["O", 0.4788, 0.6035, 0.8578], ["Ge", 0.6322, 0.6039, 0.883], ["O", 0.15, 0.4096, 0.288], ["O", 0.6301, 0.2506, 0.8499]]}, "structure_after_r2scan": {"lattice_angstrom": [[11.712, 0.257, 0.07], [0.257, 12.209, -0.354], [0.07, -0.354, 12.048]], "sites_fractional": [["O", 0.4328, 0.0742, 0.7272], ["O", 0.6981, 0.4577, 0.8783], ["O", 0.1919, 0.4504, 0.0582], ["O", 0.1356, 0.6001, 0.8416], ["O", 0.6825, 0.6261, 0.7417], ["O", 0.1652, 0.9666, 0.1179], ["O", 0.5246, 0.7762, 0.1713], ["Ti", 0.5423, 0.7811, 0.5218], ["Ge", 0.0518, 0.938, 0.2065], ["O", 0.8829, 0.3256, 0.8697], ["Ge", 0.4815, 0.1606, 0.4282], ["O", 0.1237, 0.3635, 0.8293], ["O", 0.8201, 0.1139, 0.8006], ["Ti", 0.9414, 0.0642, 0.7087], ["Ti", 0.0678, 0.4473, 0.164], ["O", 0.6142, 0.3981, 0.4261], ["Ge", 0.6336, 0.3234, 0.2988], ["O", 0.545, 0.9791, 0.8993], ["O", 0.5569, 0.2035, 0.3117], ["O", 0.9578, 0.3358, 0.6544], ["Ge", 0.242, 0.9148, 0.9978], ["Ge", 0.0911, 0.7273, 0.9057], ["Ge", 0.8157, 0.8724, 0.1245], ["O", 0.9518, 0.758, 0.8697], ["O", 0.1822, 0.0282, 0.5148], ["O", 0.2704, 0.8505, 0.373], ["Ge", 0.0094, 0.808, 0.6339], ["O", 0.743, 0.8608, 0.2505], ["O", 0.59, 0.8844, 0.6341], ["O", 0.4284, 0.2768, 0.5079], ["Ge", 0.1761, 0.608, 0.6242], ["O", 0.9463, 0.0698, 0.5566], ["O", 0.1301, 0.7377, 0.6874], ["O", 0.9244, 0.9659, 0.1344], ["Ti", 0.831, 0.7138, 0.7903], ["O", 0.6865, 0.6274, 0.2533], ["Ge", 0.5062, 0.0027, 0.6185], ["O", 0.3673, 0.4712, 0.4218], ["O", 0.3006, 0.6348, 0.2899], ["Ge", 0.294, 0.7144, 0.4156], ["O", 0.8936, 0.7244, 0.6483], ["O", 0.9949, 0.4919, 0.988], ["O", 0.0448, 0.0191, 0.3308], ["Ti", 0.8453, 0.4988, 0.9171], ["Ge", 0.2992, 0.4908, 0.2957], ["Ge", 0.136, 0.4807, 0.9199], ["Ge", 0.4776, 0.4085, 0.4931], ["O", 0.7419, 0.8389, 0.8099], ["O", 0.4118, 0.7071, 0.5025], ["O", 0.9977, 0.5765, 0.2105], ["Ti", 0.4582, 0.7199, 0.0483], ["O", 0.9055, 0.5388, 0.7798], ["Ge", 0.6361, 0.7671, 0.2635], ["Ge", 0.3871, 0.4916, 0.778], ["O", 0.6466, 0.6669, 0.5229], ["O", 0.7906, 0.4573, 0.0897], ["O", 0.594, 0.4159, 0.1991], ["O", 0.3594, 0.834, 0.0311], ["O", 0.1891, 0.649, 0.4874], ["O", 0.7759, 0.2893, 0.2609], ["O", 0.4827, 0.3953, 0.9943], ["O", 0.5677, 0.7489, 0.9272], ["Ge", 0.4997, 0.3004, 0.8816], ["Ge", 0.4236, 0.0588, 0.8713], ["O", 0.0654, 0.5191, 0.5981], ["O", 0.0259, 0.8523, 0.4989], ["O", 0.4252, 0.1916, 0.9292], ["O", 0.1651, 0.846, 0.8942], ["O", 0.2933, 0.0211, 0.9234], ["O", 0.2997, 0.5391, 0.6715], ["Ge", 0.935, 0.4781, 0.6445], ["Ti", 0.6676, 0.5543, 0.6062], ["O", 0.0496, 0.803, 0.2489], ["O", 0.0463, 0.1557, 0.7666], ["O", 0.446, 0.3564, 0.7601], ["O", 0.9782, 0.3276, 0.1512], ["O", 0.1099, 0.6986, 0.0464], ["O", 0.8743, 0.7391, 0.0976], ["Ge", 0.3056, 0.9723, 0.4471], ["O", 0.5895, 0.5891, 0.0405], ["O", 0.3732, 0.0756, 0.3778], ["Ge", 0.0067, 0.7014, 0.152], ["O", 0.9903, 0.9264, 0.7236], ["Ge", 0.0086, 0.2941, 0.781], ["O", 0.8099, 0.4927, 0.5705], ["O", 0.3637, 0.6099, 0.0627], ["O", 0.3732, 0.4253, 0.1839], ["O", 0.4016, 0.9259, 0.5457], ["O", 0.715, 0.9168, 0.032], ["Ge", 0.0453, 0.991, 0.4718], ["Ge", 0.6417, 0.871, 0.9144], ["Ge", 0.774, 0.2264, 0.8876], ["Ge", 0.3555, 0.467, 0.0456], ["O", 0.7827, 0.2226, 0.0333], ["Ge", 0.6617, 0.5265, 0.1468], ["O", 0.2976, 0.47, 0.897], ["O", 0.575, 0.8232, 0.3872], ["O", 0.7753, 0.639, 0.9274], ["O", 0.5262, 0.4859, 0.6083], ["O", 0.5651, 0.0888, 0.5232], ["Ge", 0.8325, 0.3201, 0.132], ["O", 0.4806, 0.5844, 0.8371], ["Ge", 0.626, 0.5935, 0.8852], ["O", 0.1629, 0.4362, 0.2808], ["O", 0.635, 0.2429, 0.8447]]}, "run_times": ["r²SCAN and HSE06 on the channel's crystal in our DFT code (8 atoms): 26 s on 16 vCPUs (Intel Xeon).", "melt, quench and vibrations of the glass with PET-MAD, 6 runs (105 atoms): 831 to 1,770 s each on 4 vCPUs (Intel Xeon).", "r²SCAN relaxation of the glass in our DFT code, 6 runs (105 atoms): 227 to 705 s each on 16 vCPUs (Intel Xeon).", "levels of the glass in our DFT code, once with HSE06 and twice with dielectric-dependent PBE0, 6 runs (105 atoms): 500 to 830 s each on 16 vCPUs (AMD EPYC, Intel Xeon).", "melt and quench of the insulator on the channel with PET-MAD, 10 runs (224 atoms): 664 to 1,616 s each on 16 vCPUs (AMD EPYC, Intel Xeon).", "r²SCAN relaxation of the stack in our DFT code, 10 runs (224 atoms): 212 to 462 s each on 16 vCPUs (Intel Xeon)."]}